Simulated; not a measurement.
{"series": "Sharp joins with Mo2N(001)", "what_changes": "the other conductor, and with it the match of the lattices", "about": "These values are gathered from the members' own records, and the series may have further members that aren't given here. A pair of members is compared in the methods that have both. The methods disagree on it if two put it in opposite orders, each by more than any stated margin, and it's otherwise too close to tell if one is within that margin. Signs are counted likewise. A percentage is null where the mean size is within the margin. Agreement between methods doesn't show that they're right.", "quantities": [{"quantity": "the specific resistance at 300 K, in fΩ m²", "methods_and_checks": ["Landauer transmission at zero bias between perfect leads, by plane-wave DFT, with every method on one structure. The value is 1/G − (1/G₁ + 1/G₂)/2, where G₁ and G₂ are the ballistic conductances of the two leads alone. This method missed its lab check. On sharp joins of 27 pairs of elemental metals, the main method differed from the resistances measured in cold, mostly sputtered multilayers by a factor of 1.8 on average, with 16 too high, and several off by over threefold. A magnet counted by a quarter of the sum of its two spins' resistances. Without the 4 pairs that mix most in those samples the mean factor was 1.6. Where two pairs' measurements differ by over 75%, it ordered them rightly 83% of the time. Through a layer of h-BN it was many orders of magnitude under the one measurement, whose transferred sheet may not have been in clean contact. We found no usable measurement for a conducting liner, a residue or a compound's join."], "members": [{"member": "Cu(111)", "note": "3:10 cells of Mo2N:Cu, with their closest rows of metal atoms 14° apart and strains of up to 1.5%. In r²SCAN, PBEsol and LAK: a crystal's potential in the slab strays from its bulk's by over 0.15 eV somewhere, so the slab may be too short. Other forms, in r²SCAN: 2.57 (0.03 J/m² higher).", "r²SCAN": 2.58, "PBEsol": 2.46, "LAK": 2.62}, {"member": "Ir(111)", "note": "6:17 cells of Mo2N:Ir, with their closest rows of metal atoms 4° apart and strains of up to 1.6%. In r²SCAN, PBEsol and LAK: a crystal's potential in the slab strays from its bulk's by over 0.15 eV somewhere, so the slab may be too short. Other forms, in r²SCAN: 2.2 (0.02 J/m² higher).", "r²SCAN": 2.36, "PBEsol": 2.2, "LAK": 2.48}, {"member": "Mo(110)", "note": "3:8 cells of Mo2N:Mo, with their closest rows of metal atoms 8° apart and strains of up to 2.4%. In r²SCAN, PBEsol and LAK: a crystal's potential in the slab strays from its bulk's by over 0.15 eV somewhere, so the slab may be too short. Other forms, in r²SCAN: 1.68 (0.02 J/m² higher).", "r²SCAN": 1.7, "PBEsol": 1.64, "LAK": 1.75}, {"member": "Rh(111)", "note": "5:15 cells of Mo2N:Rh, with their closest rows of metal atoms 4° apart and strains of up to 1.9%. In r²SCAN, PBEsol and LAK: a crystal's potential in the slab strays from its bulk's by over 0.15 eV somewhere, so the slab may be too short.", "r²SCAN": 1.79, "PBEsol": 1.72, "LAK": 1.86}, {"member": "Ru(0001)", "note": "6:17 cells of Mo2N:Ru, with their closest rows of metal atoms 4° apart and strains of up to 1.8%. In r²SCAN and LAK: a crystal's potential in the slab strays from its bulk's by over 0.15 eV somewhere, so the slab may be too short. Other forms, in r²SCAN: 2.15 (0.03 J/m² higher).", "r²SCAN": 2.07, "PBEsol": 1.95, "LAK": 2.13}, {"member": "W(110)", "note": "3:8 cells of Mo2N:W, with their closest rows of metal atoms 8° apart and strains of up to 2.7%. In r²SCAN, PBEsol, LAK and PBEsol+SOC: a crystal's potential in the slab strays from its bulk's by over 0.15 eV somewhere, so the slab may be too short. The nitride's face has taken one more formula unit and rebuilt, with some or all of its N beneath its outer metal plane. Both count as its first layer, so the two facing metal planes are 0.2 to 0.4 Å closer than the spacing that is given.", "r²SCAN": 2.44, "PBEsol": 2.28, "LAK": 2.63, "PBEsol+SOC": 2.47}], "agreement": {"margin": 0.02, "all methods": {"on_each_member's_sign": {"agree": 6, "disagree": 0}, "on_each_pair's_order": {"agree": 14, "disagree": 0, "too_close_to_tell": 1}}, "PBEsol against r²SCAN": {"on_each_member's_sign": {"agree": 6, "disagree": 0}, "on_each_pair's_order": {"agree": 15, "disagree": 0}, "mean_difference": -0.115, "mean_absolute_difference_as_percent_of_the_mean_size": 5.3, "mean_absolute_difference_in_changes_between_members_as_percent_of_their_mean_size": 11.6}, "LAK against r²SCAN": {"on_each_member's_sign": {"agree": 6, "disagree": 0}, "on_each_pair's_order": {"agree": 14, "disagree": 0, "too_close_to_tell": 1}, "mean_difference": 0.0883, "mean_absolute_difference_as_percent_of_the_mean_size": 4.1, "mean_absolute_difference_in_changes_between_members_as_percent_of_their_mean_size": 14.6}}}, {"quantity": "the work of adhesion (the least, where several interfaces were parted), in J/m²", "methods_and_checks": ["Plane-wave DFT, at 0 K, with the other methods as single points. Works of adhesion missed our lab check, on 12 similar pairs, nearly all with Cu. Clean cells at 0 K differed from the measurements, most of which were made hot, by 99% of their size on average (10 too high)."], "members": [{"member": "Cu(111)", "note": "3:10 cells of Mo2N:Cu, with their closest rows of metal atoms 14° apart and strains of up to 1.5%.", "r²SCAN": 2.41, "PBEsol": 2.63, "RPBE": 1.76}, {"member": "Ir(111)", "note": "6:17 cells of Mo2N:Ir, with their closest rows of metal atoms 4° apart and strains of up to 1.6%.", "r²SCAN": 3.73, "PBEsol": 3.84, "RPBE": 2.94}, {"member": "Mo(110)", "note": "3:8 cells of Mo2N:Mo, with their closest rows of metal atoms 8° apart and strains of up to 2.4%.", "r²SCAN": 3.71, "PBEsol": 3.91, "RPBE": 3.05}, {"member": "Rh(111)", "note": "5:15 cells of Mo2N:Rh, with their closest rows of metal atoms 4° apart and strains of up to 1.9%.", "r²SCAN": 3.51, "PBEsol": 3.74, "RPBE": 2.77}, {"member": "Ru(0001)", "note": "6:17 cells of Mo2N:Ru, with their closest rows of metal atoms 4° apart and strains of up to 1.8%.", "r²SCAN": 3.58, "PBEsol": 3.83, "RPBE": 2.87}, {"member": "W(110)", "note": "3:8 cells of Mo2N:W, with their closest rows of metal atoms 8° apart and strains of up to 2.7%. The nitride's face has taken one more formula unit and rebuilt, with some or all of its N beneath its outer metal plane. Both count as its first layer, so the two facing metal planes are 0.2 to 0.4 Å closer than the spacing that is given.", "r²SCAN": 4.05, "PBEsol": 4.16, "RPBE": 3.4}], "agreement": {"margin": 0.05, "all methods": {"on_each_member's_sign": {"agree": 6, "disagree": 0}, "on_each_pair's_order": {"agree": 13, "disagree": 0, "too_close_to_tell": 2}}, "PBEsol against r²SCAN": {"on_each_member's_sign": {"agree": 6, "disagree": 0}, "on_each_pair's_order": {"agree": 13, "disagree": 0, "too_close_to_tell": 2}, "mean_difference": 0.187, "mean_absolute_difference_as_percent_of_the_mean_size": 5.3, "mean_absolute_difference_in_changes_between_members_as_percent_of_their_mean_size": 12.0}, "RPBE against r²SCAN": {"on_each_member's_sign": {"agree": 6, "disagree": 0}, "on_each_pair's_order": {"agree": 14, "disagree": 0, "too_close_to_tell": 1}, "mean_difference": -0.7, "mean_absolute_difference_as_percent_of_the_mean_size": 20.0, "mean_absolute_difference_in_changes_between_members_as_percent_of_their_mean_size": 11.3}}}]}